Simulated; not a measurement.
{"formula": "CsLiSeCl6", "space_group": "P312", "property": "refractive index and optical absorption", "method": {"name": "r²SCAN+rVV10 by independent particles, moved to HSE06's gap, without excitons, local fields, phonons or spin–orbit coupling", "program": "dft", "known_error": "In our tests on 54 crystals with direct gaps over 1.2 eV, it missed the refractive index measured below the gap by 3% on average, while Abbe numbers were about a quarter too high, and absorption near the edge was often only half the measured."}, "notes": ["The onsets share the error of HSE06's gap. In our tests on 150 semiconductors to which it gave 1 to 4 eV, HSE06 missed the measured gap by 0.3 eV on average, and was up to about 1 eV too narrow in ionic ones.", "Coordinates of k are in the reciprocal axes of the conventional cell.", "The remaining notes are on the crystal's structure and ground state.", "The gap of a halide in r²SCAN+rVV10 is typically 25 to 35% too narrow, by our tests."], "caution": "Some of these results are doubtful; see the notes after them.", "values": {"refractive_index_at_long_wavelengths": 1.97, "electronic_permittivity": 3.86, "refractive_index_at_589_nm": 2.08, "refractive_index_at_589_nm_by_polarisation": {"across c": 2.08, "along c": 2.06}, "birefringence_at_long_wavelengths": 0.014, "birefringence_at_589_nm": 0.024, "abbe_number": 11, "onset_of_direct_absorption_at_1_per_μm_eV": 3.98, "onset_above_band_gap_eV": 0.08, "onset_of_direct_absorption_at_10_per_μm_eV": 3.98, "direct_absorption_at_589_nm_per_μm": 0, "efficiency_of_an_ideal_solar_cell_0.5_μm_thick_by_direct_absorption_percent": 0.0}, "structure": {"cell": {"a": 6.387, "c": 7.794}, "sites": [["Cs", "1a", 0, 0, 0], ["Li", "1d", "1/3", "2/3", 0.5], ["Se", "1f", "2/3", "1/3", 0.5], ["Cl", "6l", 0.3703, 0.0132, 0.6791]], "relaxed_in": "r²SCAN+rVV10", "starting_structure": "a calculated one from the Alexandria database"}, "ground_state": {"method": "r²SCAN+rVV10", "program": "dft", "energy_above_hull_meV_per_atom": 76, "magnetic_order": "none"}, "notes_on_the_results": {"notes": ["Every transition is moved up by 0.63 eV, which makes the least direct gap 3.98 eV, as in HSE06. The band gap in HSE06 is 3.90 eV, and without phonons nothing is absorbed between the two.", "The transition across r²SCAN+rVV10's least direct gap, at a point near k = (0.22, 0.22, 0.47), is allowed: its Kane energy 2|p|²/m is 1.04 eV, as a mean over polarisations (1.4 across c and 0.23 along c).", "Up to 11 eV, the mean ε₂, smoothed by 0.1 eV, has peaks of 11 at 4.2 eV, 10 at 5.7 eV and 0.72 at 8.5 eV.", "Spin–orbit coupling, which is left out, narrows the least direct gap by 0.16 eV, and may move the onsets by as much."]}, "run_times": {"this_property": ["HSE06 single point with band energies (9 atoms, 3×3×3 k-mesh, bands at 5 k-points): 22 s on 16 vCPUs (Intel Xeon).", "r²SCAN+rVV10 single point with independent-particle optics (9 atoms, 81 k-points, 84 bands, k·p interpolation between the k-points): 39 s on 4 vCPUs (Intel Xeon).", "r²SCAN+rVV10 single point with independent-particle optics (9 atoms, 81 k-points, 1 k-point for the optics, 21 empty bands): 32 s on 4 vCPUs (Intel Xeon).", "Together these used 11 vCPU-minutes."]}}